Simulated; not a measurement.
{"formula": "HgS", "space_group": "P4_2/mnm", "property": "electric field gradients and quadrupole couplings", "method": {"name": "r²SCAN+rVV10", "program": "dft", "known_error": "These runs use's own PAW data, which differ from the ground state's."}, "notes": ["The gradients are for atoms at rest. Vzz is the tensor's principal value of largest size. A coupling is the size of eQVzz/h, for the isotope's tabulated quadrupole moment Q (Stone, IAEA, INDC(NDS)-0833, 2021).", "Spin–orbit coupling is left out, which can move the gradients at and beside Hg. In our tests it moved some heavy elements' by next to nothing, and Bi's in Bi₂Se₃ by over half.", "We haven't compared a gradient at Hg with measurement, so the known error doesn't cover it."], "caution": "Some of these results are doubtful; see the notes after them.", "values": {"sites": {"Hg": {"Vzz_1e21_V_per_m2": 17.2, "asymmetry": 0.47, "Vzz_axis": "at right angles to c", "isotope": "201Hg", "quadrupole_coupling_size_MHz": 161, "highest_NQR_line_MHz": 83.3}, "S": {"Vzz_1e21_V_per_m2": -3.96, "asymmetry": 0.81, "isotope": "33S", "quadrupole_coupling_size_MHz": 6.65, "highest_NQR_line_MHz": 3.67}}}, "structure": {"cell": {"a": 7.131, "c": 4.223}, "sites": [["Hg", "4f", 0.1873, 0.1873, 0], ["S", "4g", 0.1803, 0.8197, 0]], "relaxed_in": "r²SCAN+rVV10", "starting_structure": "a calculated one from the Alexandria database"}, "ground_state": {"method": "r²SCAN+rVV10", "program": "dft", "energy_above_hull_meV_per_atom": 83, "magnetic_order": "none"}, "notes_on_the_results": {"notes": ["At S, a coarser mesh of k-points may change the gradient by up to a quarter, or by 0.04 × 10²¹ V/m² where it is small.", "Where the asymmetry is near 1, Vzz's sign and axis say little.", "The remaining notes are on the crystal's structure and ground state.", "The crystal lies 83 meV per atom above another structure of this formula, a measured one (COD 9012082) in space group P3_221.", "The ground state's bands, in r²SCAN+rVV10, touch or overlap only slightly, and that functional can close a real gap."]}, "run_times": {"this_property": ["r²SCAN+rVV10 single point with electric field gradients (8 atoms, 1,792 k-points): 31 s on 4 vCPUs (Intel Xeon).", "r²SCAN+rVV10 single point with electric field gradients on a coarser k-mesh as a check (8 atoms, 882 k-points): 24 s on 4 vCPUs (Intel Xeon).", "Together these used 3.7 vCPU-minutes."]}}